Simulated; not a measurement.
{"formula": "BaCa(BO3)F", "space_group": "Cm", "property": "spin–orbit splittings at the band edges", "method": {"name": "r²SCAN with spin–orbit coupling", "program": "dft", "known_error": "In our tests on 11 semiconductors with no atom heavier than tellurium, r²SCAN's split-off energies were typically 5% under the measured ones (in Carrier and Wei, arXiv:cond-mat/0403409), while its gaps are usually too narrow, and its spin splittings have had only one test against measurement (Sakano et al., arXiv:1205.3005)."}, "notes": ["The bands, and so the gap, were made self-consistent with spin–orbit coupling, with no atom moved.", "Coordinates of k are in the reciprocal axes of the conventional cell.", "The remaining notes are on the crystal's structure and ground state.", "The gap in r²SCAN is typically 20 to 30% too narrow, by our tests."], "structure": {"cell": {"a": 8.764, "b": 15.894, "c": 4.416, "beta": 90.69}, "sites": [["Ba", "2a", 0, 0, 0], ["Ba", "4b", 0.0787, 0.3494, 0.9376], ["Ca", "2a", 0.3355, 0, 0.4914], ["Ca", "4b", 0.4087, 0.3056, 0.4378], ["B", "2a", 0.7095, 0, 0.4639], ["B", "4b", 0.2193, 0.1629, 0.4528], ["O", "2a", 0.5913, 0, 0.6677], ["O", "4b", 0.1203, 0.0951, 0.4674], ["O", "4b", 0.1611, 0.244, 0.4467], ["O", "4b", 0.2697, 0.4252, 0.3629], ["O", "4b", 0.3756, 0.1508, 0.4449], ["F", "2a", 0.3105, 0, 0.9903], ["F", "4b", 0.4001, 0.3069, 0.9363]], "relaxed_in": "r²SCAN", "starting_structure": "a calculated one from the Materials Project"}, "values": {"r²SCAN_gap_without_the_coupling_eV": 4.53, "r²SCAN_gap_with_the_coupling_eV": 4.53, "valence_top_at": "zone-boundary point k = (0, 0, 0.5)", "conduction_bottom_at": "Γ", "valence_spin_splitting_meV": 0, "valence_spin_splitting_coefficient_α_eV_Å": "under 0.05", "conduction_spin_splitting_meV": 0, "conduction_spin_splitting_coefficient_α_eV_Å": "under 0.05"}, "ground_state": {"method": "r²SCAN", "program": "dft", "energy_above_hull_meV_per_atom": 7, "magnetic_order": "none"}, "notes_on_the_results": {"notes": ["Without the coupling, neither edge is a threefold level that lies clear of the other bands, so no split-off energy is given.", "Spins at the valence edge: the band's two branches lie within 1 meV of each other. Near the zone-boundary point k = (0, 0, 0.5) they have no splitting that is linear in k, or one with a coefficient under 0.05 eV Å.", "Spins at the conduction edge: the band's two branches lie within 1 meV of each other. Near Γ they have no splitting that is linear in k, or one with a coefficient under 0.05 eV Å. The fit gives about 0.020, which is too small to be resolved here.", "The remaining notes are on the crystal's structure and ground state.", "The crystal's relaxation began in space group P1 with 21 atoms in the primitive cell, and ended within 0.03 Å of the higher symmetry of space group Cm."]}, "run_times": {"this_property": ["r²SCAN+SOC single point with band energies (21 atoms, 36 k-points, with a search for the band edges over many further k-points): 2.2 min on 16 vCPUs (AMD EPYC)."]}}